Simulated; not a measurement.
{"formula": "TmNiC2", "space_group": "Amm2", "property": "orbital make-up of the electronic states", "method": {"name": "r²SCAN, with Löwdin's projections of the states", "program": "our DFT code", "known_error": "In our tests on 61 crystals, our DFT code and VASP agreed within 0.05 eV on a centre and 1 point on a share nine times in ten, but another choice of orbitals often changes a share by 10 to 60% of itself, and typically moves a centre by 0.1 eV, or by 0.3 for an early metal's d and 0.7 for a metal's p."}, "notes": ["Our DFT code projects the states on free atoms' orbitals, made orthogonal by Löwdin's method, and our own script averages over energy, so counts and shares are approximate.", "A shell's centre is the mean energy of the middle 80% of its filled states, over all its element's atoms, and its marks are the means around their 10% and 90% points. Its count includes its share of the bonds, so a formally empty shell has one too.", "Energies are from the Fermi level, and states are counted down to −12 eV, or −17 for Tm 5d and C 2p. A shell may have gaps between its marks, so its centre is a mean and needn't be a level. Weight in a distant band can pull a mark far out, and the centre too.", "Densities of states are of both spins, and are converged to about 5%, except beside narrow peaks and in dips. Those at the Fermi level are averaged over about 0.1 eV, so beside a steep edge they take in its tail.", "The rest of the states lies in shells that aren't named, such as most elements' outer s, or in no orbital, as between the atoms. Most metals' empty p shells aren't projected on, so their neighbours' counts and shares take in part of that weight.", "The d shell of Tm is wide enough to take in part of the neighbours' states, so its weight in the filled states and at the Fermi level can be too high.", "The remaining notes are on the crystal's structure and ground state.", "Tm is calculated as trivalent, with its 4f electrons held in the core, so their moment and levels are left out. Its PAW file is pslibrary's, regenerated with an added f projector that was set by agreement with VASP."], "values": {"filled_shells": {"Tm 5d": {"electrons_per_atom": 2.0, "centre_eV": -4.45, "lower_mark_eV": -11.5, "upper_mark_eV": -0.7}, "Ni 3d": {"electrons_per_atom": 8.7, "centre_eV": -3.03, "lower_mark_eV": -5.6, "upper_mark_eV": -1.6}, "C 2p": {"electrons_per_atom": 3.3, "centre_eV": -5.81, "lower_mark_eV": -10.6, "upper_mark_eV": -2.2}}, "states_at_the_fermi_level_per_eV_per_atom": 0.23, "mean_states_per_eV_per_atom_in_ranges_from_the_fermi_level": {"−1.5 to 0 eV": 0.23, "−0.3 to 0 eV": 0.22, "0 to 0.3 eV": 0.29, "0 to 1.5 eV": 0.28}, "shares_at_the_fermi_level_percent": {"Tm 5d": 37, "Ni 3d": 28, "C 2p": 28, "the rest": 7}, "states_at_the_fermi_level_per_eV_per_atom_of_its_element": {"Tm 5d": 0.34, "Ni 3d": 0.27, "C 2p": 0.13}}, "structure": {"cell": {"a": 3.496, "b": 4.463, "c": 5.932}, "sites": [["Tm", "2a", 0, 0, 0], ["Ni", "2b", 0.5, 0, 0.3909], ["C", "4e", 0.5, 0.1535, 0.7005]], "relaxed_in": "r²SCAN", "starting_structure": "a calculated one from the Materials Project"}, "ground_state": {"method": "r²SCAN", "program": "our DFT code", "energy_above_hull_meV_per_atom": 0, "magnetic_order_without_4f_moments": "none"}, "notes_on_the_results": {"notes": ["Within 1.5 eV of the Fermi level the density of states, per eV and atom and averaged over about 0.1 eV, is highest (0.53) at the upper end of that range. Within 1.5 eV of the Fermi level it is lowest (0.20) at +0.95 eV."]}, "run_times": {"this_property": ["Our DFT code, r²SCAN single point with density of states (4 atoms, 10×10×10 k-mesh, 6,156-point k-mesh for the density of states): 45 s on 4 vCPUs (AMD EPYC)."]}}